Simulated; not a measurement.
{"material": "amorphous Zr₄₂Al₃₀Hf₂₈ oxynitride with 10% N", "nominal_atomic_percent": {"Al": 10.86, "Hf": 10.14, "N": 6.38, "O": 57.41, "Zr": 15.21}, "how_its_cells_were_made": "The learned potential PET-MAD-S 1.6 cooled 6 melts of about 99 atoms (starting temperature 3900 to 4500 K) at 87 to 99 K/ps, with its pressure corrected to DFT's, to 45% of their starting temperature, and then to 300 K in a few ps. VASP, in r²SCAN+rVV10 without spin, then relaxed each glass's atoms and volume at 0 K. Springs kept the hot anions from pairing. So fast a quench leaves more disorder than a real glass has, and the composition may really crystallise or unmix.", "cell": "Number 2 of 6. One cell's values scatter about the glass's.", "atoms_in_the_cell": {"Al": 11, "Hf": 10, "N": 7, "O": 56, "Zr": 15}, "structure": {"method": "A learned potential's quench, last relaxed in r²SCAN+rVV10 by our DFT code.", "cubic_cell_side_angstrom": 10.467, "positions_angstrom": {"Al": [[9.85, 8.97, 9.91], [3.9, 8.09, 2.44], [3.27, 4.09, 8.15], [5.19, 0.9, 2.11], [6.81, 8.12, 4.37], [3.15, 1.99, 3.57], [0.58, 3.29, 7.26], [0.06, 1.67, 2.17], [7.69, 5.51, 5.94], [7.68, 1.38, 0.95], [7.63, 0.15, 8.32]], "Hf": [[0.22, 4.11, 4.03], [4.59, 1.42, 8.39], [2.1, 7.2, 4.98], [4.68, 7.14, 7.02], [7.8, 3.46, 8.44], [9.69, 4.2, 0.61], [2.38, 9.32, 8.3], [0.92, 7.04, 1.92], [7.82, 6.67, 8.86], [6.9, 6.77, 1.58]], "N": [[2.38, 8.18, 1.02], [0.73, 2.32, 0.51], [4.07, 3.5, 4.05], [9.73, 10.31, 4.93], [6.11, 2.52, 9.21], [9.46, 7.91, 8.46], [8.54, 2.62, 10.39]], "O": [[0.47, 7.91, 3.64], [8.85, 4.75, 4.64], [3.25, 8.8, 4.0], [3.54, 0.07, 9.74], [1.71, 4.56, 7.5], [6.01, 4.98, 2.11], [6.55, 6.57, 7.31], [1.59, 5.23, 10.18], [7.92, 9.65, 6.92], [8.08, 7.29, 5.37], [4.07, 2.98, 7.07], [3.91, 6.16, 5.47], [8.75, 10.38, 9.69], [6.84, 3.95, 6.74], [8.0, 7.86, 2.8], [7.24, 2.37, 4.48], [1.76, 7.43, 8.9], [3.37, 0.22, 7.14], [0.87, 0.08, 2.38], [5.57, 7.42, 3.21], [3.84, 4.88, 0.95], [6.41, 0.14, 0.98], [6.32, 5.02, 4.63], [4.78, 0.91, 3.84], [8.42, 1.62, 7.64], [7.27, 9.84, 4.03], [4.87, 7.35, 0.87], [10.01, 3.58, 8.64], [0.71, 4.95, 2.03], [6.84, 5.07, 9.85], [9.44, 5.84, 9.94], [3.49, 3.05, 9.62], [6.37, 2.44, 1.78], [1.03, 1.68, 7.8], [4.22, 8.15, 8.86], [1.49, 2.66, 3.04], [0.21, 2.78, 5.63], [4.08, 5.61, 8.46], [0.74, 9.62, 7.08], [5.77, 1.06, 6.36], [2.88, 6.58, 2.95], [8.96, 0.65, 1.97], [0.89, 10.03, 9.79], [0.54, 6.99, 6.42], [1.49, 5.32, 4.68], [10.0, 8.3, 1.09], [8.41, 5.31, 1.78], [7.09, 7.94, 10.32], [5.54, 8.53, 5.68], [4.29, 9.76, 1.72], [3.53, 1.76, 1.72], [3.0, 8.31, 6.54], [5.98, 10.29, 8.75], [9.41, 3.07, 2.6], [8.79, 5.4, 7.45], [2.47, 0.87, 4.77]], "Zr": [[9.37, 9.39, 3.0], [3.26, 6.58, 10.14], [0.87, 0.76, 5.87], [10.17, 1.51, 9.4], [5.34, 9.21, 10.35], [4.18, 10.03, 5.35], [9.56, 8.42, 6.41], [5.52, 3.76, 0.23], [7.78, 0.64, 5.43], [2.27, 3.57, 1.05], [5.48, 2.99, 5.53], [2.28, 10.24, 1.0], [0.36, 6.07, 8.37], [7.53, 3.97, 3.19], [4.48, 5.36, 3.58]]}}, "density": {"method": "The volume that VASP's r²SCAN+rVV10 gave after the learned potential's quench.", "known_error": "It was 4% from the measured density (root mean square) in 45 oxide glasses and dense films.", "g_per_cm3": 6.43}, "thermal_conductivity": {"method": "Calculated by the harmonic theory of Allen and Feldman, in r²SCAN+rVV10 without spin, by our plane-wave PAW DFT code. That relaxed the cell's atoms again at its volume, to 0.003 eV/Å, and found its force constants by perturbation theory, at 500 eV and Γ. They were interpolated to 4×4×4 wavevectors, with the long-ranged forces of the Born charges. A mode's diffusivity sums its couplings to the others by the heat flux, and we gave that sum's delta function a Gaussian's standard deviation of 1.3 meV, which is four spacings of the lower half of the modes. The modes have Bose–Einstein statistics, and the structure is frozen at every temperature. Anharmonicity, the long free paths of sound waves, any electrons' heat and a film's interfaces are left out.", "known_error": "It usually reads low, and it failed its check on films. For about 55 bulk oxide glasses at room temperature, it gave a median 0.8 of the measured value, and 0.65 to 1.1 for eight in ten. About a quarter of those were measured as diffusivities, which we multiplied by our own heat capacities. For 19 oxide and nitride films the median was 0.8 too, but that range was 0.5 to 1.6, and it predicted the changes between one laboratory's films no better than assuming none. In–Zn and In–Ga–Zn oxides read 0.45 to 0.75, and no oxide of Hf or Zr could be checked. Other temperatures are nearly unchecked, and the cold values can be much lower still, as Si₃N₄'s was at 100 K.", "at_300_k_w_per_m_k": 0.962, "along_x_y_and_z_at_300_k_w_per_m_k": [1.02, 0.947, 0.923], "by_temperature_w_per_m_k": {"100 K": 0.417, "150 K": 0.616, "200 K": 0.769, "250 K": 0.881, "300 K": 0.962, "400 K": 1.06, "500 K": 1.12, "600 K": 1.15}}, "dielectric_response": {"method": "Perturbation theory in r²SCAN+rVV10 by our DFT code, on a shifted 2×2×2 mesh, with the ions' part from the harmonic modes at Γ. One soft mode can dominate that part in a cell.", "known_error": "These weren't themselves checked against measurements. In 356 oxide cells both constants were a median 2% above those of a method in VASP, whose static constant erred by about 25% against measured oxides. That one was 1.6 to 1.8 times too high for five of nine films with much La or Zr, and only 0.4 to 0.6 of the four highest measured constants, those of Nb₂O₅, SrTa₂O₆, LaLuO₃ and a bismuth borate.", "electronic_dielectric_constant": 4.61, "static_dielectric_constant": 20.4, "mean_born_charges_e": {"Al": 3.03, "Hf": 4.98, "N": -3.07, "O": -2.44, "Zr": 4.99}}, "run_times": ["r²SCAN+rVV10 relaxation, perturbation theory with a field and Allen–Feldman sums in our DFT code (99 atoms): 643 s on 16 vCPUs (AMD EPYC)."]}